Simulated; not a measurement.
{"fragment": "Cl", "formula": "Cl", "covered_by": "N(CH3)2*, 6 in the cell, or 3.9 a nm²", "face": "NbSi₂(10-12)", "about": "Part of a network of reactions for the thermal atomic layer deposition of NbSi2 on itself. The slab was cut from the crystal at rev-vdW-DF2's lattice (a = 4.810, c = 6.607 Å), and is 7.6 Å thick, with its lowest 52% of atoms held and Si outermost. In rev-vdW-DF2 it had the lowest surface energy, by only 1 to 3%, of 24 endings of 6 low-index faces that aren't polar, each in its smallest cell, at chemical potentials midway between those of the film's equilibria with its two neighbouring solids. In rev-vdW-DF2's tests of this slab with Cl, CO and an adatom, a finer k-mesh than the energies' moved an energy of adsorption by up to 0.006 eV (0.5%), a wider cell (where the site was the same) by 0.01 eV (1.0%), and more held layers by 0.03 eV (2.5%), where the percentages are of those energies' mean size.", "method": "Plane-wave PAW DFT in our DFT code. rev-vdW-DF2 made the structures and vibrations, from starts that learned potentials proposed, and r²SCAN+rVV10, optB88-vdW and RPBE are single points on those structures. optB88-vdW is close kin to rev-vdW-DF2, so their agreement shows little. RPBE has no dispersion, so it binds large fragments too weakly, to the slab and to each other. A star marks what is adsorbed. Energies are electronic, with no zero-point energy unless they say so. PET-MAD ran with D3 dispersion. The slab is Nb27Si60, with its lowest 45 atoms held, in a cell of 1.53 nm² by 25 Å, with a dipole correction. Its k-mesh is 2×2 shifted for structures and 3×3 shifted for energies, which are extrapolated from a Gaussian smearing of 0.2 eV. Each energy had a search for lower electronic states. rev-vdW-DF2's also tested for a magnet, and the other methods have spin only where it found one. In a bond or a structure the slab's atoms are marked (s) and the layer's (l), and z is from the slab's highest atom under the layer alone. Atoms count as bonded within 1.22 times the sum of their covalent radii plus 0.1 Å, and hollows of different stacking aren't told apart. Wavenumbers are with the slab held still, so by the reduced mass the stretch of a bond to one of its atoms is too low, by up to about half where that atom is much the lighter. The layer is held still too, so the stretch of a heavy atom's bond to one of its light atoms can be several times too low. The layer's copies are spectators, and whatever the equation names is added to them. Every structure has that same count, which stay whole on the slab but are arranged anew, and its energy is taken against the layer alone, as its own search arranged it, which needn't be the lowest way. What is added can squeeze the spectators into the rest of a small cell, which can cost more than on a wide face at this coverage. Only a metal atom that is added, bare or in a complex, may bond to spectators, and not if one of its ligands is their like. Any other bond to one counts as another species, and so as another step. Whether such a layer would form, or last at a process's temperature, isn't tested here.", "the_layer_alone_in_rev-vdW-DF2": {"copies_by_their_bonds": {"N to 1 Nb and 1 Si": 3, "N to 1 Si": 3}}, "known_errors": ["Against 9 binding energies of H, O and small molecules on Ru, Rh and Ir, derived from measurements, the mean absolute error was 0.33 eV (29% of the mean size) in rev-vdW-DF2, 0.49 (43%) in r²SCAN+rVV10, 0.33 (29%) in optB88-vdW and 0.29 (25%) in RPBE. In rev-vdW-DF2, all of them were too strong. RPBE's error is mostly that of NH₃ and two alkanes, which it binds too weakly or not at all. In rev-vdW-DF2, 7 differences between them of over 0.2 eV (0.61 on average) were 25% off, and 100% had the right sign. So rev-vdW-DF2 missed our pass mark (0.2 eV and 25%, with differences under 50% off and 85% right in sign). Trends between faces are barely tested. No measured case had a halogen, a precursor or a large ligand, or was on Mo or a compound.", "That check is of clean faces. Among spectators only two values were checked, water's binding among O on Ru and CO's barrier to burning among O on Rh (with 0.44 of a layer, against the measured 0.5), and the mean absolute error was 0.18 eV (20% of the mean size) in rev-vdW-DF2, 0.33 (37%) in r²SCAN+rVV10, 0.18 (21%) in optB88-vdW and 0.27 (30%) in RPBE. These are too few for a pass.", "A lower arrangement may exist. A fragment that is no step's reactant has seldom had such a start.", "Of 161 random states and tops on covered faces, a search twice as long from another seed found one lower by over 0.1 eV for 29 (18%), by 1.12 eV at most, and only a higher one for 25. It found one for 1 of the 2 that had none.", "In 14 random cases with no spin in the narrower cells, VASP's r²SCAN+rVV10 gave the saddles' heights over their two ends within 0.008 eV of this program's on average (1.0% of their mean size), and 0.04 eV at worst."], "search": "The learned potential PET-MAD relaxed 62 starts, and then 32 changes to the lowest. Another learned potential relaxed the lowest again. DFT relaxed 4 of the proposed structures.", "reaction": "Cl(g) → Cl*", "its_energy_eV": {"covered": {"rev-vdW-DF2": -3.65, "r²SCAN+rVV10": -3.72, "optB88-vdW": -3.66, "RPBE": -2.77, "range": "0.95 eV, 28% of their mean size (0.07 eV without RPBE)", "signs": "agree"}, "clean": {"rev-vdW-DF2": -3.73, "r²SCAN+rVV10": -3.81, "optB88-vdW": -3.67, "RPBE": -3.22}}, "rise_from_the_clean_face_eV": {"rev-vdW-DF2": 0.08, "r²SCAN+rVV10": 0.09, "optB88-vdW": 0.02, "RPBE": 0.46, "range": "0.44 eV, 271% of their mean size (0.07 eV without RPBE)", "signs": "too near zero to tell"}, "in_rev-vdW-DF2": {"bonded": "Cl to 2 Nb", "bonded_on_the_clean_face": "Cl to 1 Nb and 1 Si", "bonds_to_the_slab_Å": {"Cl1–Nb(s)": [2.51, 2.58]}, "bader_charge_e": -0.65, "work_function_eV": {"the_layer_alone": 3.46, "with_it": 3.48}, "wavenumbers_cm-1": "121 208 238", "to_the_nearest_spectators_Å": ["Cl1–H(l) 2.37", "Cl1–H(l) 3.02", "Cl1–N(l) 3.27"], "structure_Å": "Cl1 0.00 0.00 0.34; Nb(s) -1.39 0.52 -1.77; Nb(s) 1.70 -0.55 -1.44; H(l) 0.61 -2.18 1.04; H(l) 0.74 2.72 1.40; N(l) -2.66 1.34 1.69"}, "notes_on_the_results": {"doubts": ["Cl*, with the layer, moves an atom of the slab by about 1.42 Å, so it doesn't simply lie on the face as that was cut."]}, "run_times": ["a search for a fragment's layers with the learned potential PET-MAD (195 atoms): 8,173 s on 16 vCPUs (AMD EPYC).", "anneals by molecular dynamics, and relaxations with a learned potential, and not DFT (141 atoms): 118 s on one shared H100.", "relaxations with a learned potential, and not DFT, 2 runs (141 to 142 atoms): 2 to 3 s each on one shared H100.", "rev-vdW-DF2 relaxation of a slab in our DFT code, 9 runs (141 to 142 atoms): 86 to 389 s each on 16 vCPUs (AMD EPYC, Intel Xeon).", "rev-vdW-DF2 single point on a slab in our DFT code, with a search for lower electronic states, 4 runs (141 to 142 atoms): 25 to 411 s each on 16 vCPUs (AMD EPYC, Intel Xeon).", "a search for a fragment's poses with the learned potential PET-MAD (88 atoms): 86 s on 16 vCPUs (AMD EPYC).", "a search for a fragment's poses among spectators with the learned potential PET-MAD (142 atoms): 619 s on 16 vCPUs (AMD EPYC).", "r²SCAN+rVV10 single point on a slab in our DFT code, with a search for lower electronic states, 2 runs (141 to 142 atoms): 207 to 313 s each on 16 vCPUs (AMD EPYC, Intel Xeon).", "optB88-vdW single point on a slab in our DFT code, with a search for lower electronic states, 2 runs (141 to 142 atoms): 76 to 85 s each on 16 vCPUs (AMD EPYC, Intel Xeon).", "RPBE single point on a slab in our DFT code, with a search for lower electronic states, 2 runs (141 to 142 atoms): 77 to 107 s each on 16 vCPUs (AMD EPYC, Intel Xeon).", "rev-vdW-DF2 force constants of an adsorbate by finite differences in our DFT code (142 atoms): 89 s on 16 vCPUs (AMD EPYC)."]}